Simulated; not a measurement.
{"formula": "CsMnScSe3", "space_group": "Cmcm", "property": "effective masses", "method": {"name": "r²SCAN+rVV10 without spin–orbit coupling or phonons, as the bare bands' conductivity masses, averaged over each edge's carriers at 300 K", "program": "The DFT code and BoltzTraP2 26.3.1", "known_error": "We have no test on magnets or on bands as narrow as its holes', whose masses depend strongly on the functional, and whose real carriers often hop as small polarons."}, "notes": ["A carrier's mass is the harmonic mean over directions.", "The distance to the next band is the least at one k-point, among the states within 0.1 eV of the edge.", "The masses are averaged over magnetic domains.", "The moments are held in their order, which a real crystal may have lost at 300 K. Another order, even of nearly the same energy, can halve or double a heavy mass.", "Values are capped at 50 mₑ. A heavier mass is only rough, and the interpolation's noise can make it far too light.", "The remaining notes are on the crystal's structure and ground state.", "Without a U, the gap in r²SCAN+rVV10 of a compound with moments on an open d shell can be several times too narrow.", "r²SCAN+rVV10 can choose the wrong magnetic order, or give one to a crystal that really has none."], "values": {"electron_mass_mₑ": 1.4, "electron_masses_by_direction_mₑ": {"along c": 0.71, "along a": 1.5, "along b": "over 50"}, "electron_density_of_states_mass_mₑ": 3.0, "effective_density_of_conduction_states_at_300_K_per_cm3": 1.3e+20, "distance_to_the_next_conduction_band_of_its_spin_eV": 0.08, "hole_mass_mₑ": 4.0, "hole_masses_by_direction_mₑ": {"along b": 2.3, "along c": 4.8, "along a": 8.5}, "hole_density_of_states_mass_mₑ": 7.8, "effective_density_of_valence_states_at_300_K_per_cm3": 5.5e+20, "distance_to_the_next_valence_band_of_its_spin_eV": 0.0}, "structure": {"cell": {"a": 4.002, "b": 15.861, "c": 10.575}, "sites": [["Cs", "4c", 0, 0.2581, 0.25], ["Mn", "4c", 0, 0.5398, 0.25], ["Sc", "4a", 0, 0, 0], ["Se", "4c", 0, 0.9457, 0.25], ["Se", "8f", 0, 0.3855, 0.5465]], "relaxed_in": "r²SCAN+rVV10", "starting_structure": "a calculated one, made by putting other elements into a structure from the Materials Project or the Crystallography Open Database and relaxing it with the learned potential PET-OMat"}, "ground_state": {"method": "r²SCAN+rVV10", "program": "dft", "energy_above_hull_meV_per_atom": 10, "magnetic_order": "antiferromagnetic"}, "notes_on_the_results": {"notes": ["Electrons: 0.71 mₑ along c, 1.48 along a and 150 along b, with a harmonic mean of 1.43. Their density-of-states mass, with all bands and valleys, is 3.05 mₑ. At the edge's own wavevector, the next band of its spin lies 0.15 eV higher. Among the states within 0.1 eV of the edge, that vertical distance falls to about 0.08 eV.", "The magnetic cell is twice as large as the crystal's primitive cell. That folds the bands, so the next band can be the same one, brought from another wavevector."]}, "run_times": {"this_property": ["r²SCAN+rVV10 single point with band energies, 7 runs (24 atoms, 60 k-points, spin-polarised): from 45 s (bands at 2 k-points) to 6.4 min (bands at 320 k-points) on 16 vCPUs, summing to 20 min.", "BoltzTraP2, band interpolation and Boltzmann transport (24 atoms, 24 bands, 739 irreducible k-points): 37 s on 4 vCPUs (AMD EPYC).", "Together these used 5.5 vCPU-hours."]}}